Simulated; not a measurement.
{"formula": "Li2AgSbSe4", "space_group": "I-4", "property": "effective masses", "method": {"name": "r²SCAN+rVV10 without spin–orbit coupling or phonons, as the bare bands' conductivity masses, averaged over each edge's carriers at 300 K", "program": "The DFT code and BoltzTraP2 26.3.1", "known_error": "In our tests against HSE06 with spin–orbit coupling, r²SCAN's mean masses were 8% off for the electrons of 12 semiconductors and 13% off for the holes of nine, which were mostly too light."}, "notes": ["A carrier's mass is the harmonic mean over directions.", "The distance to the next band is the least at one k-point, among the states within 0.1 eV of the edge.", "Spin–orbit coupling on its heavy atoms can change the masses markedly.", "Spin–orbit coupling splits a degenerate valence top, and can make the holes' density-of-states mass lighter.", "The remaining notes are on the crystal's structure and ground state.", "r²SCAN+rVV10 puts Cu's and Ag's filled d levels too high, so such a compound's gap is typically 0.6 to 1.1 eV too narrow, and can close."], "structure": {"cell": {"a": 5.943, "c": 11.628}, "sites": [["Li", "2a", 0, 0, 0], ["Li", "2c", 0, 0.5, 0.25], ["Ag", "2b", 0, 0, 0.5], ["Sb", "2d", 0, 0.5, 0.75], ["Se", "8g", 0.2352, 0.2485, 0.8741]], "relaxed_in": "r²SCAN+rVV10", "starting_structure": "a calculated one from the Alexandria database"}, "values": {"electron_mass_mₑ": 0.51, "electron_masses_by_direction_mₑ": {"in the ab plane": 0.46, "along c": 0.64}, "electron_density_of_states_mass_mₑ": 0.52, "effective_density_of_conduction_states_at_300_K_per_cm3": 9.5e+18, "conduction_bottom_at": "Γ", "distance_to_the_next_conduction_band_eV": 1.37, "hole_mass_mₑ": 1.1, "hole_masses_by_direction_mₑ": {"in the ab plane": 1.1, "along c": 1.1}, "hole_density_of_states_mass_mₑ": 2.7, "effective_density_of_valence_states_at_300_K_per_cm3": 1.1e+20, "valence_top_at": "Γ", "distance_to_the_next_valence_band_eV": 0.0}, "ground_state": {"method": "r²SCAN+rVV10", "program": "dft", "energy_above_hull_meV_per_atom": 36, "magnetic_order": "none"}, "notes_on_the_results": {"notes": ["Two bands meet at the valence top, to within 5 meV."]}, "run_times": {"this_property": ["r²SCAN+rVV10 single point with band energies (8 atoms, 4×4×4 k-mesh, bands at 39 k-points): 22 s on 4 vCPUs (Intel Xeon).", "r²SCAN+rVV10 single point with band energies, 5 runs (8 atoms, 4×4×4 k-mesh): from 15 s (bands at 257 k-points) to 21 s (bands at 320 k-points) on 16 vCPUs (Intel Xeon), summing to 97 s.", "BoltzTraP2, band interpolation and Boltzmann transport (8 atoms, 4 bands, 797 irreducible k-points): 21 s on 4 vCPUs (AMD EPYC).", "Together these used 29 vCPU-minutes."]}}